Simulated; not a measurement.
{"formula": "Zr2PtGe", "space_group": "P2_1/m", "property": "plasma frequency and Fermi velocity", "method": {"name": "r²SCAN", "program": "The DFT code and BoltzTraP2 26.3.1", "known_error": "In our tests on 28 metals, its plasma frequencies missed the measured ones by 13% in the median and were mostly too high, most of all in the magnets Fe and FeSn, at 1.7 and 2.6 times the measured."}, "notes": ["BoltzTraP2 interpolated the bands from 982 irreducible k-points. The sums over the Fermi surface are at 300 K, without spin–orbit coupling. The plasma frequency is Drude's, unscreened. All electrons are taken to have one mean free path λ, which isn't calculated. Correlations that make electrons heavier are left out."], "values": {"plasma_frequency_eV": 3.62, "rms_fermi_velocity_1e5_m_per_s": 3.86, "resistivity_times_mean_free_path_1e-16_ohm_m2": 15.5, "lowest_plasma_frequency_eV": 2.88, "highest_plasma_frequency_eV": 4.11, "resistivity_times_mean_free_path_along_best_axis_1e-16_ohm_m2": 12.2, "resistivity_times_mean_free_path_along_worst_axis_1e-16_ohm_m2": 22.8}, "structure": {"cell": {"a": 5.473, "b": 3.906, "c": 7.735, "beta": 110.06}, "sites": [["Zr", "2e", 0.2018, 0.25, 0.4229], ["Zr", "2e", 0.724, 0.25, 0.9315], ["Pt", "2e", 0.1312, 0.25, 0.8], ["Ge", "2e", 0.6228, 0.25, 0.2975]], "relaxed_in": "r²SCAN", "starting_structure": "a calculated one from the Alexandria database"}, "ground_state": {"method": "r²SCAN", "program": "dft", "energy_above_hull_meV_per_atom": 54, "magnetic_order": "none"}, "notes_on_the_results": {"notes": ["The plasma frequency is 4.11 eV along b, 3.77 at 19° from [101] and 2.88 at 2° from [10−1], with a root mean square of 3.62. On their own k-mesh, these sums have 0.66 states per eV and atom at the Fermi level.", "The resistivity times λ is 12.2 × 10⁻¹⁶ Ω m² along b, 14.8 at 17° from the normal to the bc plane and 22.8 at 17° from c, with a harmonic mean of 15.5."]}, "run_times": {"this_property": ["r²SCAN single point with band energies, 5 runs (8 atoms, 270 k-points): from 9 s (bands at 144 k-points) to 21 s (bands at 982 k-points) on 16 vCPUs, summing to 68 s.", "BoltzTraP2, band interpolation and Boltzmann transport, 3 runs (8 atoms, 5 bands): from 3 s (144 irreducible k-points) to 5 s (982 irreducible k-points) on 4 vCPUs (AMD EPYC), summing to 11 s.", "Together these used 19 vCPU-minutes."]}}